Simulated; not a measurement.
{"formula": "MnRhAs", "space_group": "P-62m", "property": "Raman spectrum", "method": {"name": "harmonic modes at Γ, from force constants by displacements in r²SCAN", "program": "The DFT code, with our own scripts for the modes and their symmetries", "known_error": "In our tests on 8 metals, half of 23 measured Raman lines were met within 2.1%, but three were 13 to 15% off."}, "notes": ["Only a few kinds of bond are examined in naming a mode's motion, so it may also stretch others.", "The lines' areas aren't calculated.", "Scattering by magnons is left out.", "The k-points can move a metal's low modes far: in our tests a denser mesh raised one by half in one metal, and made a large imaginary one real in another.", "The remaining notes are on the crystal's structure and ground state.", "r²SCAN can give a metal moments that are too large, or that the real one lacks, and can choose the wrong order.", "r²SCAN's large moments on Mn made several metals' volumes over 5% too large in our tests."], "caution": "Some of these results are doubtful; see the notes after them.", "values": {"lines_allowed_by_symmetry": 10, "strongest_line_cm-1": null, "strongest_line_percent_of_area": null, "strongest_line_efficiency_1e-9_per_cm_per_sr": null, "total_efficiency_1e-9_per_cm_per_sr": null, "lines": [{"frequency_cm-1": 90, "symmetry": "E″", "kinetic_energy_and_motion": "Rh 100%"}, {"frequency_cm-1": 105, "symmetry": "E′", "kinetic_energy_and_motion": "Mn 83%"}, {"frequency_cm-1": 125, "symmetry": "E′", "kinetic_energy_and_motion": "Rh 49%, As 32%, Mn 19%"}, {"frequency_cm-1": 148, "symmetry": "A1′", "kinetic_energy_and_motion": "Mn 90%"}, {"frequency_cm-1": 153, "symmetry": "E′", "kinetic_energy_and_motion": "Mn 40%, Rh 37%, As 23%"}, {"frequency_cm-1": 161, "symmetry": "E″", "kinetic_energy_and_motion": "Mn 100%"}, {"frequency_cm-1": 209, "symmetry": "A1′", "kinetic_energy_and_motion": "Rh 90%; stretches Rh–As"}, {"frequency_cm-1": 225, "symmetry": "E′", "kinetic_energy_and_motion": "As 65%, Mn 26%; stretches Rh–As"}, {"frequency_cm-1": 248, "symmetry": "E′", "kinetic_energy_and_motion": "As 71%, Rh 23%; stretches Rh–As"}, {"frequency_cm-1": 252, "symmetry": "E′", "kinetic_energy_and_motion": "As 63%, Rh 34%; stretches Rh–As"}], "optical_modes_by_where_symmetry_allows_them": {"Raman": "2A1′ + 2E″", "infrared": "3A2″", "Raman and infrared": "6E′", "neither Raman nor infrared": "A1″ + 2A2′"}}, "structure": {"cell": {"a": 6.473, "c": 3.723}, "sites": [["Mn", "3f", 0.4104, 0, 0], ["Rh", "3g", 0.7466, 0, 0.5], ["As", "1a", 0, 0, 0], ["As", "2d", "1/3", "2/3", 0.5]], "relaxed_in": "r²SCAN", "starting_structure": "a measured one from the Crystallography Open Database"}, "ground_state": {"method": "r²SCAN", "program": "dft", "energy_above_hull_meV_per_atom": 0, "magnetic_order": "antiferromagnetic"}, "notes_on_the_results": {"notes": ["In r²SCAN the crystal has no gap, so any laser would be in resonance.", "A separate calculation of its harmonic spectrum, by frozen waves, found no imaginary mode at its own wavevectors."]}, "run_times": {"this_property": ["r²SCAN finite-difference Γ-point phonons with their ground state (18 atoms, 448 k-points, spin-polarised): 25 min on 16 vCPUs (AMD EPYC)."]}}